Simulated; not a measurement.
{"formula": "SrAg(SeO3)2", "space_group": "C2/c", "property": "orbital make-up of the electronic states", "method": {"name": "r²SCAN, with Löwdin's projections of the states", "program": "our DFT code", "known_error": "In our tests on 61 crystals, our DFT code and VASP agreed within 0.05 eV on a centre and 1 point on a share nine times in ten, but another choice of orbitals often changes a share by 10 to 60% of itself, and typically moves a centre by 0.1 eV, or by 0.3 for an early metal's d and 0.7 for a metal's p."}, "notes": ["Our DFT code projects the states on free atoms' orbitals, made orthogonal by Löwdin's method, and our own script averages over energy, so counts and shares are approximate.", "A shell's centre is the mean energy of the middle 80% of its filled states, over all its element's atoms, and its marks are the means around their 10% and 90% points. Its count includes its share of the bonds, so a formally empty shell has one too.", "What a shell has below the lowest energy that is counted, as in the 2s bands of N, O and F, is left out, so its count can be short.", "Energies are from the valence-band top, and states are counted down to −12 eV. A shell may have gaps between its marks, so its centre is a mean and needn't be a level. Weight in a distant band can pull a mark far out, and the centre too.", "The shares of the highest filled and the lowest empty state are means over any states that are degenerate with them. Those within 0.3 eV can differ, since a flatter band nearby can outweigh that state.", "The rest of the states lies in shells that aren't named, such as most elements' outer s, or in no orbital, as between the atoms. Most metals' empty p shells aren't projected on, so their neighbours' counts and shares take in part of that weight.", "The empty d shell of Sr is projected on for the shares, and not for the counts.", "The d shell of Sr is wide enough to take in part of the neighbours' states, so its weight in the filled states can be too high.", "These states are calculated without spin–orbit coupling, which would split Se 4p.", "The remaining notes are on the crystal's structure and ground state.", "r²SCAN can choose the wrong magnetic order, or give one to a crystal that really has none."], "caution": "The crystal's structure or ground state is in some doubt; see the notes after the results.", "structure": {"cell": {"a": 7.961, "b": 5.351, "c": 15.417, "beta": 90.88}, "sites": [["Ag", "4a", 0, 0, 0], ["Sr", "4e", 0, 0.0598, 0.25], ["Se", "8f", 0.1372, 0.4977, 0.1019], ["O", "8f", 0.0367, 0.2206, 0.614], ["O", "8f", 0.0336, 0.299, 0.4087], ["O", "8f", 0.1964, 0.4362, 0.204]], "relaxed_in": "r²SCAN", "starting_structure": "a calculated one from the Open Quantum Materials Database"}, "values": {"filled_shells": {"Ag 4d": {"electrons_per_atom": 9.4, "centre_eV": -3.4, "lower_mark_eV": -5.4, "upper_mark_eV": -1.5}, "Se 4p": {"electrons_per_atom": 2.1, "centre_eV": -5.22, "lower_mark_eV": -6.9, "upper_mark_eV": -1.6}, "O 2p": {"electrons_per_atom": 4.9, "centre_eV": -3.05, "lower_mark_eV": -6.3, "upper_mark_eV": -1.0}}, "shares_within_0.3_eV_of_the_valence_band_top_percent": {"O 2p": 62, "Ag 4d": 33, "Sr 4d": 1, "the rest": 4}, "shares_within_0.3_eV_of_the_conduction_band_bottom_percent": {"O 2p": 52, "Ag 4d": 42, "Sr 4d": 1, "Se 4p": 1, "the rest": 5}, "shares_of_the_highest_filled_state_percent": {"O 2p": 63, "Ag 4d": 32, "Sr 4d": 1, "the rest": 4}, "shares_of_the_lowest_empty_state_percent": {"O 2p": 50, "Ag 4d": 43, "Se 4p": 1, "Sr 4d": 1, "the rest": 5}}, "ground_state": {"method": "r²SCAN", "program": "our DFT code", "energy_above_hull_meV_per_atom": 58, "magnetic_order": "antiferromagnetic"}, "notes_on_the_results": {"notes": ["The remaining notes are on the crystal's structure and ground state.", "Without a U, the gap in r²SCAN of a compound with moments on an open d shell can be several times too narrow."]}, "run_times": {"this_property": ["Our DFT code, r²SCAN single point with density of states, 2 runs (40 atoms, 72 k-points, 336-point k-mesh for the density of states, spin-polarised): 4.0 to 4.1 min each on 16 vCPUs (AMD EPYC).", "Of these, the runs added for the analysis of the shells (methods run: r²SCAN) used 65 vCPU-minutes.", "Of these, the runs added for the analysis of the band edges (methods run: r²SCAN) used 66 vCPU-minutes.", "A calculation may also rest on runs that weren't added for it."]}}